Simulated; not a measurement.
{"formula": "CaCuScSeS2", "space_group": "Cmcm", "property": "band gap under pressure", "method": {"name": "r²SCAN, from cells of slightly less and more volume with the shape and atoms relaxed, at 0 K", "program": "dft", "known_error": "In our tests of r²SCAN on nine mostly stiff crystals without moments, the gap's dE/d ln V was on average 1.0 eV from the measured one and its dE/dP 7 meV per GPa, though a soft crystal's error per GPa can be many times that."}, "notes": ["The remaining notes are on the crystal's structure and ground state.", "r²SCAN puts Cu's and Ag's filled d levels too high, so such a compound's gap is typically 0.6 to 1.1 eV too narrow, and can close."], "caution": "Some of these results are doubtful; see the notes after them.", "structure": {"cell": {"a": 3.777, "b": 12.76, "c": 10.043}, "sites": [["Ca", "4c", 0, 0.2313, 0.25], ["Cu", "4c", 0, 0.5256, 0.25], ["Sc", "4a", 0, 0, 0], ["Se", "4c", 0, 0.9073, 0.25], ["S", "8f", 0, 0.3691, 0.5677]], "relaxed_in": "r²SCAN", "starting_structure": "a calculated one from the Open Quantum Materials Database"}, "values": {"gap_slope_with_pressure_meV_per_GPa": 4.8, "gap_slope_with_log_volume_eV": -0.28, "least_direct_gap_slope_with_log_volume_eV": -0.8, "hydrostatic_bulk_modulus_GPa": 57.9}, "ground_state": {"method": "r²SCAN", "program": "dft", "energy_above_hull_meV_per_atom": 33, "band_gap_eV": 1.03, "magnetic_order": "none"}, "notes_on_the_results": {"notes": ["With 2% less and more volume (steps of 0.02 in ln V), and the shape and atoms relaxed, the pressure changes by +1.21 and −1.10 GPa, which is a bulk modulus of 57.9 GPa. Each 1% of volume changes a by 0.21%, b by 0.39% and c by 0.40%.", "The r²SCAN gap changes by +4 meV when squeezed and by −7 meV when stretched, so dE/d ln V is −0.28 eV and dE/dP is 4.8 meV per GPa.", "The least direct gap changes by +15 meV when squeezed and by −17 meV when stretched, so its dE/d ln V is −0.80 eV and its dE/dP is 13.8 meV per GPa.", "In this method a strain lowers the structure's energy, so it is mechanically unstable, and these results are for it with its symmetry kept.", "A slope of under 1 eV in the volume is within the method's error, so even its sign is unsure."]}, "run_times": {"this_property": ["r²SCAN relaxation in a fixed cell, 6 runs (12 atoms, 160 k-points): from 10 s (1 step) to 19 s (5 steps) on 16 vCPUs (AMD EPYC), summing to 86 s.", "r²SCAN single point with band energies, 3 runs (12 atoms, 48 k-points, bands at 28 k-points): 13 to 17 s each on 4 vCPUs (AMD EPYC), summing to 44 s.", "Together these used 26 vCPU-minutes."]}}